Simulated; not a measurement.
{"formula": "AgNiF3", "space_group": "Pnma", "property": "phonon spectrum", "method": {"name": "harmonic phonons by finite displacements in r²SCAN+U", "program": "The DFT code for the forces and phonopy 4.13 for the interpolation, with our own scripts for the force constants and sums", "known_error": "In our tests of r²SCAN on magnetic insulators, mostly with a U, the highest optical frequency at Γ, without any longitudinal shift, was typically 1% from the measured one and at worst 35% (17 crystals), and the entropy, which lacks the spins' part, up to 22% too low (4)."}, "notes": ["The force constants are from frozen waves at 8 distinct wavevectors, on a superlattice that is at least 11 Å across.", "The LO–TO splitting is from Born charges and ε∞ found by perturbation theory with PBEsol+U, on the crystal as relaxed in PBEsol+U, with a U of 6.2 eV on Ni, so the longitudinal modes and the highest frequency are less sure than the rest.", "The sums over the modes are given whether or not the crystal survives to each temperature, and leave out anharmonicity, thermal expansion and the spins' part.", "An instability between the calculated wavevectors could be missed, as could a weak one to a uniform strain.", "The Debye temperature is that of a Debye spectrum with the same mean frequency, and can lie far from the usual one, which rests on the sound waves.", "The dispersion's lines are in the reciprocal axes of the conventional cell, and run from Γ up to the wave that doubles the primitive cell. A point with * is interpolated, which is least sure for the lowest branches, and can make a real mode imaginary. At ζ = 0 the longitudinal modes have their shift for that direction.", "Wavevectors q are in the reciprocal axes of the conventional cell.", "The remaining notes are on the crystal's structure and ground state.", "In our tests on five chlorides and bromides, the gap in r²SCAN with a U was up to 1.5 eV too narrow. We have tested no fluoride, whose gap may be several eV too narrow.", "r²SCAN+U can choose the wrong magnetic order, or give one to a crystal that really has none."], "values": {"has_imaginary_modes": false, "highest_frequency_cm-1": 514, "optical_frequencies_at_gamma_cm-1": [55, 63, 68, 70, 71, 72, 74, 80, 81, 89, 96, 101, 106, 108, 108, 112, 116, 142, 159, 163, 169, 180, 180, 187, 195, 199, 201, 205, 218, 227, 232, 235, 236, 243, 260, 260, 263, 275, 276, 283, 287, 291, 298, 304, 353, 358, 359, 360, 428, 431, 434, 436, 438, 439, 452, 487, 514], "frequencies_at_zone_boundary_cm-1": {"q = (0, 1/2, 0)": [43, 43, 44, 44, 69, 69, 71, 71, 74, 74, 82, 82, 91, 91, 110, 110, 112, 112, 115, 115, 153, 153, 169, 169, 179, 179, 201, 201, 203, 203, 217, 217, 218, 218, 247, 247, 247, 247, 254, 254, 281, 281, 288, 288, 289, 289, 328, 328, 358, 358, 395, 395, 429, 429, 438, 438, 482, 482, 508, 508], "q = (0, 0, 1/2)": [49, 49, 57, 57, 66, 66, 69, 69, 74, 74, 91, 91, 101, 101, 116, 116, 134, 134, 138, 138, 159, 159, 165, 165, 168, 168, 193, 193, 204, 204, 204, 204, 225, 225, 240, 240, 241, 241, 248, 248, 262, 262, 270, 270, 315, 315, 334, 334, 382, 382, 399, 399, 401, 401, 436, 436, 493, 493, 504, 504], "q = (0, 1/2, 1/2)": [50, 50, 61, 61, 63, 63, 65, 65, 74, 74, 84, 84, 120, 120, 124, 124, 134, 134, 135, 135, 160, 160, 175, 175, 181, 181, 191, 191, 200, 200, 200, 200, 225, 225, 228, 228, 245, 245, 252, 252, 262, 262, 264, 264, 316, 316, 317, 317, 400, 400, 401, 401, 406, 406, 407, 407, 506, 506, 507, 507], "q = (1/2, 0, 1/2)": [54, 54, 61, 61, 68, 68, 70, 70, 77, 77, 80, 80, 105, 105, 112, 112, 122, 122, 141, 141, 147, 147, 179, 179, 182, 182, 187, 187, 193, 193, 218, 218, 222, 222, 224, 224, 226, 226, 243, 243, 293, 293, 296, 296, 297, 297, 353, 353, 360, 360, 430, 430, 432, 432, 436, 436, 450, 450, 487, 487], "q = (1/2, 0, 0)": [56, 56, 56, 56, 63, 63, 70, 70, 74, 74, 87, 87, 104, 104, 125, 125, 132, 132, 132, 132, 153, 153, 182, 182, 186, 186, 193, 193, 202, 202, 209, 209, 217, 217, 235, 235, 240, 240, 256, 256, 265, 265, 280, 280, 305, 305, 320, 320, 380, 380, 404, 404, 406, 406, 436, 436, 492, 492, 503, 503], "q = (1/2, 1/2, 0)": [58, 58, 58, 58, 63, 63, 63, 63, 80, 80, 80, 80, 122, 122, 122, 122, 135, 135, 135, 135, 173, 173, 173, 173, 190, 190, 190, 190, 201, 201, 201, 201, 226, 226, 226, 226, 249, 249, 249, 249, 270, 270, 270, 270, 304, 304, 304, 304, 404, 404, 404, 404, 405, 405, 405, 405, 506, 506, 506, 506], "q = (1/2, 1/2, 1/2)": [60, 60, 60, 60, 66, 66, 66, 66, 78, 78, 78, 78, 117, 117, 117, 117, 137, 137, 137, 137, 161, 161, 161, 161, 187, 187, 187, 187, 204, 204, 204, 204, 226, 226, 226, 226, 243, 243, 243, 243, 268, 268, 268, 268, 332, 332, 332, 332, 388, 388, 388, 388, 431, 431, 431, 431, 484, 484, 484, 484]}, "dispersion_cm-1": {"(ζ, 0, 0)": {"ζ = 0": [0, 0, 0, 55, 63, 68, 70, 71, 72, 77, 80, 81, 89, 96, 101, 106, 109, 111, 116, 118, 142, 159, 163, 169, 180, 180, 187, 195, 199, 205, 205, 218, 229, 232, 236, 243, 260, 260, 263, 275, 276, 283, 283, 287, 291, 299, 306, 354, 358, 359, 360, 428, 434, 436, 438, 439, 452, 487, 492, 514], "ζ = 1/4*": [32, 32, 57, 62, 63, 64, 70, 73, 74, 79, 84, 85, 98, 101, 104, 115, 118, 119, 127, 130, 140, 147, 172, 180, 180, 182, 183, 195, 203, 211, 217, 219, 220, 223, 230, 242, 245, 252, 260, 268, 268, 272, 278, 287, 296, 300, 310, 342, 366, 374, 376, 403, 427, 430, 435, 438, 479, 488, 493, 513], "ζ = 1/2": [56, 56, 56, 56, 63, 63, 70, 70, 74, 74, 87, 87, 104, 104, 125, 125, 132, 132, 132, 132, 153, 153, 182, 182, 186, 186, 193, 193, 202, 202, 209, 209, 217, 217, 235, 235, 240, 240, 256, 256, 265, 265, 280, 280, 305, 305, 320, 320, 380, 380, 404, 404, 406, 406, 436, 436, 492, 492, 503, 503]}, "(0, ζ, 0)": {"ζ = 0": [0, 0, 0, 55, 63, 68, 70, 71, 72, 74, 80, 81, 89, 101, 101, 106, 108, 109, 116, 120, 142, 159, 163, 169, 180, 180, 187, 199, 200, 201, 205, 218, 227, 232, 235, 243, 258, 260, 260, 263, 275, 276, 287, 291, 299, 304, 314, 353, 358, 359, 360, 428, 431, 434, 436, 439, 452, 487, 496, 514], "ζ = 1/4*": [23, 23, 47, 55, 59, 68, 70, 72, 73, 78, 81, 82, 87, 91, 100, 108, 111, 112, 116, 130, 142, 161, 162, 166, 179, 181, 186, 200, 202, 207, 210, 219, 226, 233, 237, 238, 253, 256, 256, 267, 278, 278, 279, 289, 296, 299, 318, 343, 358, 359, 372, 420, 429, 430, 436, 439, 464, 493, 496, 513], "ζ = 1/2": [43, 43, 44, 44, 69, 69, 71, 71, 74, 74, 82, 82, 91, 91, 110, 110, 112, 112, 115, 115, 153, 153, 169, 169, 179, 179, 201, 201, 203, 203, 217, 217, 218, 218, 247, 247, 247, 247, 254, 254, 281, 281, 288, 288, 289, 289, 328, 328, 358, 358, 395, 395, 429, 429, 438, 438, 482, 482, 508, 508]}, "(0, 0, ζ)": {"ζ = 0": [0, 0, 0, 55, 63, 68, 71, 71, 72, 74, 80, 81, 89, 96, 101, 106, 108, 109, 111, 125, 142, 159, 163, 169, 180, 183, 188, 195, 199, 201, 205, 218, 227, 232, 235, 236, 253, 260, 263, 266, 275, 276, 283, 287, 299, 304, 332, 353, 358, 359, 360, 428, 431, 434, 436, 438, 452, 487, 496, 514], "ζ = 1/4*": [30, 32, 54, 66, 66, 66, 71, 72, 73, 79, 83, 87, 91, 100, 101, 102, 121, 123, 127, 135, 141, 145, 165, 166, 177, 183, 193, 195, 197, 209, 210, 215, 222, 230, 233, 234, 247, 257, 259, 261, 262, 274, 274, 277, 289, 324, 333, 342, 367, 373, 375, 407, 420, 423, 435, 438, 481, 489, 495, 513], "ζ = 1/2": [49, 49, 57, 57, 66, 66, 69, 69, 74, 74, 91, 91, 101, 101, 116, 116, 134, 134, 138, 138, 159, 159, 165, 165, 168, 168, 193, 193, 204, 204, 204, 204, 225, 225, 240, 240, 241, 241, 248, 248, 262, 262, 270, 270, 315, 315, 334, 334, 382, 382, 399, 399, 401, 401, 436, 436, 493, 493, 504, 504]}}, "density_of_states": {"bin_width_cm-1": 40, "percent_of_modes": [1, 16, 10, 10, 11, 13, 11, 5, 3, 5, 8, 1, 6]}, "mean_frequency_cm-1": 225, "mean_frequency_by_element_cm-1": {"Ag": 84, "Ni": 233, "F": 269}, "debye_temperature_of_the_mean_frequency_K": 431, "widest_gap_cm-1": 11, "branch_groups": [{"branches": 56, "range_cm-1": [0, 439], "kinetic_energy_percent": {"F": 58, "Ag": 21, "Ni": 21}}, {"branches": 4, "range_cm-1": [450, 514], "kinetic_energy_percent": {"F": 91}}], "zero_point_energy_meV_per_atom": 41.8, "vibrational_free_energy_meV_per_atom": {"50 K": 41, "100 K": 38, "200 K": 22, "298 K": -4, "600 K": -124, "1000 K": -341}, "vibrational_entropy_J_per_K_mol_atoms": {"50 K": 3.3, "100 K": 9.7, "200 K": 21.0, "298 K": 29.4, "600 K": 45.7, "1000 K": 58.2}, "isochoric_heat_capacity_J_per_K_mol_atoms": {"50 K": 6.0, "100 K": 12.7, "200 K": 19.6, "298 K": 22.1, "600 K": 24.2, "1000 K": 24.7}, "isochoric_specific_heat_at_298_K_J_per_g_K": 0.495, "mean_on_site_force_constant_N_per_m": {"Ag": 56, "Ni": 224, "F": 98}, "rms_displacement_along_one_axis_at_298_K_Å": {"Ag": 0.121, "Ni": 0.079, "F": 0.12}, "rms_displacement_along_one_axis_at_0_K_Å": {"Ag": 0.047, "Ni": 0.04, "F": 0.066}, "rms_displacement_by_axis_at_298_K_Å": {"Ag": {"a": 0.126, "b": 0.12, "c": 0.116}, "Ni": {"a": 0.079, "b": 0.079, "c": 0.078}, "F": {"a": 0.125, "b": 0.121, "c": 0.115}}}, "structure": {"cell": {"a": 5.564, "b": 7.849, "c": 5.566}, "sites": [["Ag", "4c", 0.0311, 0.25, 0.4935], ["Ni", "4a", 0, 0, 0], ["F", "4c", 0.4879, 0.25, 0.5759], ["F", "8d", 0.214, 0.5391, 0.7138]], "relaxed_in": "r²SCAN+U (U = 2.4 eV on Ni)", "starting_structure": "a calculated one from the Alexandria database"}, "ground_state": {"method": "r²SCAN+U", "program": "dft", "energy_above_hull_meV_per_atom": 0, "magnetic_order": "antiferromagnetic"}, "notes_on_the_results": {"notes": ["The optical frequencies at Γ are without the shift of the longitudinal modes, which takes none above the highest.", "The zone's boundary is listed only where a wave doubles the cell. The softest mode there has 66% of its kinetic energy on Ag, 19% on F and 15% on Ni, and moves the atoms mostly along a. Ag moves furthest.", "The forces are those of its calculated antiferromagnetic order at 0 K."]}, "run_times": {"this_property": ["r²SCAN+U single point, 81 runs (spin-polarised): from 30 s (20 atoms, 128 k-points) to 2.6 min (40 atoms, 64 k-points) on 16 vCPUs, summing to 2.2 h.", "PBEsol+U single point (20 atoms, 36 k-points, spin-polarised): 13 s on 4 vCPUs (AMD EPYC).", "PBEsol+U single point (20 atoms, 150 k-points, spin-polarised): 15 s on 16 vCPUs (AMD EPYC).", "PBEsol+U relaxation (20 atoms, 36 k-points, spin-polarised, 5 steps): 11 s on 16 vCPUs (AMD EPYC).", "PBEsol+U single point with band energies, 2 runs (20 atoms, 150 k-points, spin-polarised): 14 s (bands at 5 k-points) and 24 s (bands at 91 k-points) on 16 vCPUs (AMD EPYC).", "PBEsol+U DFPT permittivity and Born charges with their ground state (20 atoms, 72 k-points, further k-points of its own for the field's response, spin-polarised): 1.7 min on 16 vCPUs (AMD EPYC).", "phonopy, phonon spectrum and thermal properties from given force constants (20 atoms): 5 s on 4 vCPUs (AMD EPYC).", "phonopy, phonon density of states from given force constants (20 atoms): 3 s on 4 vCPUs (AMD EPYC).", "phonopy, phonon dispersion from given force constants (20 atoms): 2 s on 4 vCPUs (AMD EPYC).", "Together these used 35 vCPU-hours."]}}